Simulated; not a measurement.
{"formula": "Li3TaO4", "space_group": "P2/c", "property": "vacancy", "of": {"defect": "O vacancy", "site": ["O", "4g", 0.4291, 0.3878, 0.5746], "charge": 0}, "method": {"name": "r²SCAN supercell, relaxed in a fixed cell", "program": "dft", "known_error": "In 25 pure metals the vacancy's energy was 0.3 eV from the measured one on average and up to 1.1 eV off, and O's in twelve oxides 0.8 eV and up to 1.9; no alloy or metallic compound was checked, and of magnetic compounds only two oxides, whose O vacancies were 0.3 and 0.9 eV too high."}, "notes": ["It is in a supercell of 192 atoms that repeats every 12.0 Å.", "In the compound the chemical potential of O is at most its element's, and wherever it is lower, the vacancy costs less by as much.", "Only the neutral defect was calculated, though in a crystal with a gap a charged one may cost less.", "An element's sites are numbered in the order in which the structure lists them.", "The values leave out spin–orbit coupling.", "The remaining notes are on the crystal's structure and ground state.", "In a wide-gap oxide of Ti, V, Nb, Ta, Mo or W, the gap in r²SCAN is typically 0 to 15% below the measured edge of absorption, by our tests."], "structure": {"cell": {"a": 6.007, "b": 5.983, "c": 12.771, "beta": 103.52}, "sites": [["Li", "2e", 0, 0.109, 0.25], ["Li", "2e", 0, 0.6668, 0.25], ["Li", "2f", 0.5, 0.6199, 0.25], ["Li", "4g", 0.1249, 0.1253, 0.5828], ["Li", "4g", 0.1739, 0.3767, 0.0915], ["Li", "4g", 0.3248, 0.125, 0.9245], ["Ta", "2f", 0.5, 0.0903, 0.25], ["Ta", "4g", 0.3008, 0.3773, 0.4164], ["O", "4g", 0.0928, 0.386, 0.9119], ["O", "4g", 0.0964, 0.1393, 0.4207], ["O", "4g", 0.2595, 0.1136, 0.7451], ["O", "4g", 0.2711, 0.3612, 0.2583], ["O", "4g", 0.4291, 0.3878, 0.5746], ["O", "4g", 0.4352, 0.1413, 0.0919]], "relaxed_in": "r²SCAN", "starting_structure": "a calculated one from the Materials Project"}, "values": {"formation_energy_with_its_atom_put_in_its_element_eV": 6.56, "the_same_with_no_atom_moved_eV": 6.74, "element_as": "O₂ molecules", "change_of_net_moment_muB": 0.0}, "ground_state": {"method": "r²SCAN", "program": "dft", "energy_above_hull_meV_per_atom": 0, "magnetic_order": "none"}, "notes_on_the_results": {"notes": ["Of the sites that DFT relaxed, the cheapest is O5.", "Relaxing moves the nearest atoms: 2 Ta by 0.02 Å inwards on average; 3 Li by 0.12 Å outwards on average.", "The crystal's gap in r²SCAN is 5.13 eV, and the vacancy leaves 2.0 electrons in it, about 3.1 eV above the valence band. Its empty levels lie down to about 0.2 eV under the conduction band.", "A learned potential (PET-OMat) gave DFT its first guesses, and found no other low minimum by pushing the atoms around this vacancy. Also relaxed: O4, 0.02 eV higher (its largest move is Li's 0.16 Å and its highest filled level lies about 3.0 eV above the valence band); O6, 0.02 eV higher (its largest move is Li's 0.16 Å and its highest filled level lies about 3.1 eV above the valence band); O3, 0.64 eV higher (its largest move is Li's 0.22 Å and its highest filled level lies about 3.4 eV above the valence band); O1, 0.64 eV higher; O2, 0.65 eV higher."]}, "run_times": {"this_property": ["Choice of a supercell: 2 s on 16 vCPUs (Intel Xeon).", "The learned potential PET-OMat, relaxations of a supercell with a vacancy (191 atoms, 6 defect positions): 5.2 min on 16 vCPUs (Intel Xeon).", "r²SCAN relaxation in a fixed cell, 7 runs (5 k-points): from 75 s (192 atoms, 5 steps) to 4.0 min (191 atoms, 12 steps) on 16 vCPUs, summing to 20 min.", "r²SCAN single point, 22 runs: from 12 s (48 atoms, 48 k-points) to 3.2 min (191 atoms, 5 k-points, spin-polarised) on 16 vCPUs (AMD EPYC), summing to 39 min.", "r²SCAN single point (48 atoms, 20 k-points): 24 s on 4 vCPUs (AMD EPYC).", "Together these used 17 vCPU-hours.", "Its runs, timed or not, include those on the perfect crystal, but not any shared ones behind its element's energy."]}}